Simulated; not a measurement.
{"formula": "HfTi3Bi", "space_group": "C2/m", "property": "magnetic moments under pressure", "method": {"name": "r²SCAN, from cells of slightly less and more volume with the shape and atoms relaxed, at 0 K", "program": "dft", "known_error": "In our tests of r²SCAN on three strongly magnetic metals, the net moment's fall with pressure was within 12% of the measured one in two of them, but three times too small in YFe₂, and in 29 crystals whose d ln m/d ln V was 1 or more, another meta-GGA found no magnetic order in half, and typically differed by a factor of two in the rest."}, "notes": ["The values leave out spin–orbit coupling."], "caution": "The crystal's structure or ground state is in some doubt; see the notes after the results.", "values": {"log_moment_slope_with_log_volume": 3.79, "hydrostatic_bulk_modulus_GPa": 97.6}, "structure": {"cell": {"a": 15.682, "b": 3.688, "c": 7.087, "beta": 99.5}, "sites": [["Hf", "4i", 0.102, 0, 0.044], ["Ti", "4i", 0.0896, 0, 0.5125], ["Ti", "4i", 0.3054, 0, 0.6372], ["Ti", "4i", 0.4898, 0, 0.7501], ["Bi", "4i", 0.3106, 0, 0.2169]], "relaxed_in": "r²SCAN", "starting_structure": "a calculated one from the Alexandria database"}, "ground_state": {"method": "r²SCAN", "program": "dft", "energy_above_hull_meV_per_atom": 6, "magnetic_order": "antiferromagnetic"}, "notes_on_the_results": {"notes": ["With 2% less and more volume (steps of 0.02 in ln V), and the shape and atoms relaxed, in the same magnetic order, the pressure changes by +2.04 and −1.87 GPa, which is a bulk modulus of 97.6 GPa. Each 1% of volume changes a by 0.33%, b by 0.33% and c by 0.34%, and the angles too.", "The integral of the spin density's size, which is 0.53 μB per atom, changes by −7.67% when squeezed and by +7.50% when stretched, so d ln m/d ln V is 3.79.", "The remaining notes are on the crystal's structure and ground state.", "Only some starts reach its moments, and DFT often gives such a metal moments that the real one lacks, so this one's may not be real."]}, "run_times": {"this_property": ["r²SCAN relaxation in a fixed cell, 11 runs (20 atoms, 245 k-points, spin-polarised): from 91 s (1 step) to 6.7 min (4 steps) on 16 vCPUs, summing to 51 min."]}}